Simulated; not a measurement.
{"step": "Ru(PF3)* → Ru* + PF3*", "face": "RuAl(100)", "about": "Part of a network of reactions for the thermal atomic layer deposition of RuAl on itself. The slab was cut from the crystal at rev-vdW-DF2's lattice (a = 2.993 Å), and is 8.8 Å thick, with its lowest 57% of atoms held and Al outermost. In rev-vdW-DF2 it had the lowest surface energy of 8 endings of 5 low-index faces that aren't polar, each in its smallest cell, at chemical potentials midway between those of the film's equilibria with its two neighbouring solids. In rev-vdW-DF2's tests of this slab with Cl, CO and an adatom, a finer k-mesh than the energies' moved an energy of adsorption by up to 0.02 eV (0.9%), a wider cell (where the site was the same) by 0.02 eV (0.9%), and more held layers by 0.02 eV (1.2%), where the percentages are of those energies' mean size.", "method": "Plane-wave PAW DFT in our DFT code. rev-vdW-DF2 made the structures and vibrations, from starts that learned potentials proposed, and r²SCAN+rVV10, optB88-vdW and RPBE are single points on those structures. optB88-vdW is close kin to rev-vdW-DF2, so their agreement shows little, and RPBE has no dispersion, so it binds large fragments too weakly. A star marks what is adsorbed. Each fragment is alone in its cell on a clean face, where a film that grows is crowded and rough. Energies are electronic, with no zero-point energy unless they say so. The slab is Al48Ru36, with its lowest 48 atoms held, in a cell of 1.07 nm² by 27.5 Å, with a dipole correction. Its k-mesh is 2×2 shifted for structures and 3×3 for energies, which are extrapolated from a Gaussian smearing of 0.2 eV. Each energy had a search for lower electronic states. rev-vdW-DF2's also tested for a magnet, and the other methods have spin only where it found one. Wavenumbers are with the slab held still, so by the reduced mass the stretch of a bond to one of its atoms is too low, by up to about half where that atom is much the lighter. Reactants and products are each at their lowest found, and apart, from runs that aren't among those timed here. Atoms count as bonded within 1.22 times the sum of their covalent radii plus 0.1 Å, and hollows of different stacking aren't told apart.", "search": "The learned potential PET-MAD began 18 scans and 40 guesses with the bonds half made, and refined the lowest, which it also tried at 24 other places. Another learned potential climbed from 32 copies of the lowest tops. DFT tried 4 of the lowest paths, and a lower one may exist. Moves between sites and conformers are taken to be faster than the step. One calculator jumped between all these structures, which is the likely cause of any warning on its trajectory's energy.", "known_errors": ["Against 15 barriers of small molecules on Ru, Rh, Ir and NiAl, derived from measurements (three are those of functionals that match molecular beams, one of them RPBE), the mean absolute error was 0.41 eV (46% of the mean size) in rev-vdW-DF2, 0.50 (55%) in r²SCAN+rVV10, 0.35 (39%) in optB88-vdW and 0.16 (18%) in RPBE. On average rev-vdW-DF2 put the 7 from the gas 0.56 eV (77%) too low, the 5 splittings on the surface 0.29 eV (31%) too low and the 3 recombinations 0.28 eV (22%) too high. In rev-vdW-DF2, 29 differences between them of over 0.2 eV (0.87 on average) were 58% off, and 86% had the right sign. So rev-vdW-DF2 missed our pass mark (0.2 eV and 25%, with differences under 50% off and 85% right in sign). RPBE met it. Trends between faces are barely tested. No measured case had a halogen, a precursor or a large ligand, or was on Mo or a silicide.", "In all 26 whole reactions that were checked against tabulated enthalpies (of metal halides, carbonyls and RuO₄), all four methods put the way from the gaseous precursor to the film too far uphill, by a mean 1.6 to 1.9 eV a molecule (47% to 57% of the mean size). Their spread doesn't show this error, and how it's shared among the steps is unknown.", "A random 162 steps were searched again on PET-MAD alone, about three times as hard and from another seed. In rev-vdW-DF2 its top was over 0.1 eV lower (about 14% of a typical barrier) in 24, and that much higher in 11. Only 10 of the lower ones were converged saddles that lead to the products, and those were at most 0.5 eV lower.", "As a test of the program alone, VASP made r²SCAN+rVV10 single points on the same structures for 1099 steps of smaller fragments without spin. Its barriers differed from our DFT code's by a mean 0.004 eV (0.6% of their mean size), and by at most 0.03."], "outcome": "The top is a saddle that was converged on DFT's forces, with a negative curvature along its mode. DFT relaxations from its two sides gave the structures before and after it. Those could stop at 0.05 eV/Å, so either may be a shelf and no true minimum.", "top_above_the_reactants_eV": {"rev-vdW-DF2": 1.55, "r²SCAN+rVV10": 1.69, "optB88-vdW": 1.49, "RPBE": 1.55, "range": "0.20 eV, 13% of their mean size (0.20 eV without RPBE)"}, "rates": {"about": "By transition-state theory, at kT/h over the highest in free energy of the top and the two sides, with no tunnelling, diffusion or count of equivalent paths. Where two fragments meet, a constant is per site, and is to be multiplied by both coverages. The adsorbate's atoms vibrate harmonically on a rigid slab, with imaginary modes and those under 50 cm⁻¹ raised to that, which understates the entropy of what is loosely bound.", "°C": [200, 300, 400], "forward": {"rev-vdW-DF2_zero_point_change_to_the_top_eV": -0.04, "rev-vdW-DF2_prefactor_over_the_top_at_300_°C_per_s": "2.3e+13", "log10_rate_constant_per_s": {"rev-vdW-DF2": [-2.8, 0.0, 2.1], "r²SCAN+rVV10": [-4.3, -1.2, 1.0], "optB88-vdW": [-2.2, 0.6, 2.5], "RPBE": [-2.8, 0.1, 2.1], "range": [2.1, 1.8, 1.5], "range_without_RPBE": [2.1, 1.8, 1.5]}}, "backward": {"rev-vdW-DF2_zero_point_change_to_the_top_eV": 0.03, "rev-vdW-DF2_prefactor_over_the_top_at_300_°C_per_s": "1.6e+13", "log10_rate_constant_per_s": {"rev-vdW-DF2": [-2.4, 0.3, 2.2], "r²SCAN+rVV10": [0.0, 2.3, 3.9], "optB88-vdW": [-3.2, -0.4, 1.6], "RPBE": [-1.0, 1.5, 3.2], "range": [3.2, 2.7, 2.3], "range_without_RPBE": [3.2, 2.7, 2.3]}}}, "in_rev-vdW-DF2": {"apart": {"Ru(PF3)*": "Ru to 4 Al and 1 Ru", "Ru*": "Ru to 4 Al and 1 Ru", "PF3*": "P to 4 Al; F to 1 Al (×2)"}, "along_the_path": {"before": {"eV_against_the_top_on_the_structures_mesh": -1.55, "parting_Ru1–P3_Å": 2.2, "bonded": "Ru to 4 Al and 1 Ru"}, "top": {"eV_against_the_top_on_the_structures_mesh": 0.0, "parting_Ru1–P3_Å": 3.61, "bonded": "Ru to 4 Al and 1 Ru"}, "after": {"eV_against_the_top_on_the_structures_mesh": -0.19, "parting_Ru1–P3_Å": 4.78, "bonded": "Ru to 4 Al and 1 Ru; P to 1 Al"}}, "at_the_top": {"bonds_to_the_slab_Å": {"Ru1–Al(s)": [2.45, 2.47, 2.47, 2.5], "Ru1–Ru(s)": [3.0]}, "own_bonds_Å": {"F2–P3": 1.61, "P3–F4": 1.6, "P3–F5": 1.6}, "bader_charge_e": -2.15, "bader_charges_e": {"Ru1": -1.91, "F2": -0.8, "P3": 2.17, "F4": -0.8, "F5": -0.81}, "work_function_eV": {"clean": 3.36, "with_it": 4.03}, "d_band_centre_of_the_bonded_atoms_when_clean_eV": -1.24, "largest_move_of_a_slab_atom_Å": 0.19, "wavenumbers_cm-1": "46i 23 35 45 57 93 122 130 188 299 321 439 740 757 762", "structure_Å": "Ru1 0.00 0.00 1.55; F2 -2.33 0.18 3.77; P3 -3.20 1.11 2.79; F4 -4.40 1.36 3.84; F5 -2.43 2.48 3.06; Ru(s) 0.07 0.01 -1.44; Al(s) -0.34 1.97 0.11; Al(s) -1.92 -0.38 0.08; Al(s) 0.45 -1.96 0.12; Al(s) 2.01 0.42 0.13"}}, "run_times": ["a search for a fragment's poses with the learned potential PET-MAD (89 atoms): 684 s on 16 vCPUs (Intel Xeon).", "a search for a step's saddles with the learned potential PET-MAD (89 atoms): 2,140 s on 16 vCPUs (AMD EPYC).", "rev-vdW-DF2 search for a saddle and its ends in our DFT code, with the learned potential PET-MAD choosing the steps, 2 runs (89 atoms): 502 to 1,945 s each on 16 vCPUs (AMD EPYC, Intel Xeon).", "rev-vdW-DF2 relaxation of a slab in our DFT code (84 atoms): 28 s on 16 vCPUs (AMD EPYC).", "rev-vdW-DF2 single point on a slab in our DFT code, with a search for lower electronic states, 3 runs (84 to 89 atoms): 16 to 351 s each on 16 vCPUs (AMD EPYC, Intel Xeon).", "r²SCAN+rVV10 single point on a slab in our DFT code, with a search for lower electronic states, 2 runs (84 to 89 atoms): 105 to 116 s each on 16 vCPUs (AMD EPYC).", "optB88-vdW single point on a slab in our DFT code, with a search for lower electronic states, 2 runs (84 to 89 atoms): 30 to 49 s each on 16 vCPUs (AMD EPYC).", "RPBE single point on a slab in our DFT code, with a search for lower electronic states, 2 runs (84 to 89 atoms): 25 to 92 s each on 16 vCPUs (AMD EPYC, Intel Xeon).", "searches for saddles and their ends with a learned potential, and not DFT (89 atoms): 40 s on one shared H100.", "rev-vdW-DF2 force constants of an adsorbate by finite differences in our DFT code (89 atoms): 358 s on 16 vCPUs (AMD EPYC)."]}